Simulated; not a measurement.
{"material": "monolayer GeS on Cr(110)", "family": "contacts to monolayer semiconductors", "design": {"channel": "GeS", "contact": "Cr", "face": null}, "system": "monolayer GeS on Cr(110)", "channel": "GeS", "contact": "Cr", "contact_structure": "bcc", "contact_face": "(110)", "method": "One unstrained sheet on a slab of the contact, relaxed in r²SCAN+rVV10 by our DFT code, with 0.1 eV of Gaussian smearing, from a structure that the learned potential PET-MAD had chosen and relaxed. The Fermi level and the electrostatic potential are from r²SCAN+rVV10 single points in our DFT code. The work of separation is from r²SCAN+rVV10 single points on the whole and its two parts, in our DFT code. The free sheet's HSE06 band edges, from our DFT code, with corrections for spin–orbit coupling and the k-mesh from r²SCAN+rVV10 in VASP 6.6.1 (our patched build), are placed by the electrostatic potential at the sheet's innermost atoms. The values are the cells' weighted mean.", "check_against_measurements": {"summary": "Against published spectra of 18 monolayers on clean conductors (such as those of Bruix et al.), hole barriers were 0.20 eV off (root mean square, and 0.64 at worst), and the change from one channel to another 0.13 eV off, while three monolayer transistors' electron barriers (Xing et al. and Liu et al.) were 0.16 to 0.63 eV under the calculated ones. The change from one contact to another is much less sure: in those spectra it was 0.23 eV off, no better than predicting no change (0.20), and in devices, mostly of thicker flakes that were calculated as one sheet, it was 0.34 eV off against 0.42, a gain that rests on one laboratory's series, with only 5 of 14 large calculated changes measured at half their size or more. One more measured contact gave no result, as its relaxation didn't settle. A later comparison, with one spectrum each of MoSSe, WSSe, PtTe₂, phosphorene, arsenene and PbI₂ (such as that of Sakano et al.), was worse: their hole barriers were 0.38 eV off (0.73 for phosphorene), and a change of channel 0.41 eV, against 0.73 for predicting none. Beyond those, only the dichalcogenides of Mo and W, PtSe₂, InSe and GaSe were compared. The other properties, the metallic compounds and most of the other contacts weren't.", "properties": {"electron barrier": {"bar": "missed, with an error of 0.23 eV in a change of contact in spectra, against 0.20 for predicting no change, though it met the bar in devices and, over all the spectra, for a change of channel", "least_change_taken_as_resolved": "0.45 eV"}, "hole barrier": {"bar": "missed, with an error of 0.23 eV in a change of contact in spectra, against 0.20 for predicting no change, though it met the bar in devices and, over all the spectra, for a change of channel", "least_change_taken_as_resolved": "0.45 eV"}}, "failed": {"a barrier's change between two contacts, against spectra": "an error in a change of 0.23 eV, against a bar of 0.40 and 0.20 for predicting no change, though it beat that against devices"}}, "limits": "This is an ideal, clean and static contact to an undoped sheet, unlike a metal that is evaporated straight onto one. The free sheet's edges are moved rigidly, which leaves out the contact's screening of the gap and the mixing of their states. Barriers read from transistors can be far lower. Only pure Fe, Co and Ni have spin, and no charge density wave is looked for, though a contact's free top layer can relax into one. The sheet can shift one thin slab's work function by up to about 0.3 eV.", "caution": "Some of these results are doubtful; see the notes after them.", "definitions": "The electron barrier is the sheet's conduction edge less the Fermi level, and the hole barrier the Fermi level less its valence edge. The spacing is between the two facing planes of atoms. Each element of the sheet's lower face counts as a plane of its own, and the spacing is to the mean height of whichever lies lower. The work of separation parts the two without letting either relax.", "free_sheet": {"structure": "puckered", "lattice_A": [3.532, 4.607], "ionisation_energy_eV": 5.555, "electron_affinity_eV": 3.155}, "values": {"electron_barrier_eV": 1.571, "hole_barrier_eV": 0.828, "work_function_of_slab_underside_eV": 5.178, "vacuum_level_change_on_adding_sheet_eV": 0.528, "rigid_work_of_separation_J_per_m2": 5.175, "spacing_between_outer_planes_A": 1.806}, "cells": [{"contact_thickness": "5 planes", "contact_strains": [0.0009, -0.0382], "area_A2": 48.82, "weight": 0.5, "values": {"electron_barrier_eV": 1.569, "hole_barrier_eV": 0.83, "work_function_of_slab_underside_eV": 5.185, "vacuum_level_change_on_adding_sheet_eV": 0.516, "rigid_work_of_separation_J_per_m2": 5.203, "spacing_between_outer_planes_A": 1.806}, "largest_force_eV_per_A": 0.036, "structure_from_learned_potential": {"cell_A": [[0.0, 4.607, 0.0], [-10.597, 0.0, 0.0], [0.0, 0.0, 27.681]], "symbols": ["Ge", "Ge", "S", "S", "Ge", "Ge", "S", "S", "Ge", "Ge", "S", "S", "Cr", "Cr", "Cr", "Cr", "Cr", "Cr", "Cr", "Cr", "Cr", "Cr", "Cr", "Cr", "Cr", "Cr", "Cr", "Cr", "Cr", "Cr", "Cr", "Cr", "Cr", "Cr", "Cr", "Cr", "Cr", "Cr", "Cr", "Cr", "Cr", "Cr", "Cr", "Cr", "Cr", "Cr", "Cr", "Cr", "Cr", "Cr", "Cr", "Cr", "Cr", "Cr", "Cr", "Cr", "Cr"], "positions_A": [[-12.871, 2.945, 17.157], [-12.205, 8.276, 19.94], [-13.882, 6.843, 20.681], [-10.762, 6.004, 16.88], [-9.062, 4.0, 17.192], [-8.594, 8.297, 20.063], [-10.378, 6.83, 20.176], [-7.634, 6.398, 16.752], [-6.108, 4.218, 17.299], [-5.066, 8.161, 20.046], [-6.808, 6.79, 20.515], [-4.583, 6.708, 16.976], [-2.358, 4.105, 14.984], [-1.229, 2.027, 15.027], [-0.017, -0.055, 15.113], [-4.712, 3.603, 15.154], [-3.463, 1.5, 15.08], [-7.053, 3.164, 15.046], [-5.822, 1.05, 15.218], [-9.458, 2.487, 15.225], [-8.215, 0.436, 15.033], [-1.766, 0.768, 13.072], [-0.589, 3.327, 13.072], [-10.009, 1.28, 13.072], [-4.121, 0.256, 13.072], [-2.944, 2.815, 13.072], [-6.476, 4.351, 13.072], [-5.299, 2.303, 13.072], [-8.831, 3.839, 13.072], [-7.654, 1.792, 13.072], [-1.178, 2.047, 11.026], [0.0, 4.607, 11.026], [-9.42, 2.559, 11.026], [-3.532, 1.536, 11.026], [-2.355, 4.095, 11.026], [-5.888, 1.024, 11.026], [-4.71, 3.583, 11.026], [-8.242, 0.512, 11.026], [-7.065, 3.071, 11.026], [-0.589, 3.327, 8.981], [-10.009, 1.28, 8.981], [-8.831, 3.839, 8.981], [-2.944, 2.815, 8.981], [-1.766, 0.768, 8.981], [-5.299, 2.303, 8.981], [-4.121, 0.256, 8.981], [-7.654, 1.792, 8.981], [-6.476, 4.351, 8.981], [0.0, 4.607, 7.0], [-9.42, 2.559, 7.0], [-8.242, 0.512, 7.0], [-2.355, 4.095, 7.0], [-1.178, 2.047, 7.0], [-4.71, 3.583, 7.0], [-3.532, 1.536, 7.0], [-7.065, 3.071, 7.0], [-5.888, 1.024, 7.0]]}, "structure_after_dft": {"cell_A": [[0.0, 4.607, 0.0], [-10.597, 0.0, 0.0], [0.0, 0.0, 27.681]], "symbols": ["Ge", "Ge", "S", "S", "Ge", "Ge", "S", "S", "Ge", "Ge", "S", "S", "Cr", "Cr", "Cr", "Cr", "Cr", "Cr", "Cr", "Cr", "Cr", "Cr", "Cr", "Cr", "Cr", "Cr", "Cr", "Cr", "Cr", "Cr", "Cr", "Cr", "Cr", "Cr", "Cr", "Cr", "Cr", "Cr", "Cr", "Cr", "Cr", "Cr", "Cr", "Cr", "Cr", "Cr", "Cr", "Cr", "Cr", "Cr", "Cr", "Cr", "Cr", "Cr", "Cr", "Cr", "Cr"], "positions_A": [[-13.134, 3.308, 17.121], [-13.04, 8.782, 19.59], [-14.794, 7.49, 20.36], [-10.783, 6.068, 16.927], [-9.175, 4.036, 17.219], [-9.435, 8.912, 19.884], [-11.226, 7.461, 20.154], [-7.63, 6.35, 16.833], [-6.167, 4.094, 17.232], [-5.96, 8.901, 19.927], [-7.702, 7.471, 20.4], [-4.541, 6.596, 17.009], [-2.349, 4.139, 14.966], [-1.266, 2.069, 15.097], [-0.014, 0.009, 15.126], [-4.715, 3.569, 15.158], [-3.479, 1.513, 15.09], [-7.105, 3.089, 15.079], [-5.852, 1.017, 15.225], [-9.487, 2.545, 15.246], [-8.217, 0.464, 15.065], [-1.766, 0.768, 13.081], [-0.589, 3.327, 13.081], [-10.009, 1.28, 13.081], [-4.121, 0.256, 13.081], [-2.944, 2.815, 13.081], [-6.476, 4.351, 13.081], [-5.299, 2.303, 13.081], [-8.831, 3.839, 13.081], [-7.654, 1.792, 13.081], [-1.178, 2.047, 11.054], [0.0, 4.607, 11.054], [-9.42, 2.559, 11.054], [-3.532, 1.536, 11.054], [-2.355, 4.095, 11.054], [-5.888, 1.024, 11.054], [-4.71, 3.583, 11.054], [-8.242, 0.512, 11.054], [-7.065, 3.071, 11.054], [-0.589, 3.327, 9.01], [-10.009, 1.28, 9.01], [-8.831, 3.839, 9.01], [-2.944, 2.815, 9.01], [-1.766, 0.768, 9.01], [-5.299, 2.303, 9.01], [-4.121, 0.256, 9.01], [-7.654, 1.792, 9.01], [-6.476, 4.351, 9.01], [0.0, 4.607, 7.027], [-9.42, 2.559, 7.027], [-8.242, 0.512, 7.027], [-2.355, 4.095, 7.027], [-1.178, 2.047, 7.027], [-4.71, 3.583, 7.027], [-3.532, 1.536, 7.027], [-7.065, 3.071, 7.027], [-5.888, 1.024, 7.027]]}}, {"contact_thickness": "6 planes", "contact_strains": [0.0009, -0.0382], "area_A2": 48.82, "weight": 0.5, "values": {"electron_barrier_eV": 1.573, "hole_barrier_eV": 0.827, "work_function_of_slab_underside_eV": 5.172, "vacuum_level_change_on_adding_sheet_eV": 0.541, "rigid_work_of_separation_J_per_m2": 5.147, "spacing_between_outer_planes_A": 1.807}, "largest_force_eV_per_A": 0.037, "structure_from_learned_potential": {"cell_A": [[0.0, 4.607, 0.0], [-10.597, 0.0, 0.0], [0.0, 0.0, 29.532]], "symbols": ["Ge", "Ge", "S", "S", "Ge", "Ge", "S", "S", "Ge", "Ge", "S", "S", "Cr", "Cr", "Cr", "Cr", "Cr", "Cr", "Cr", "Cr", "Cr", "Cr", "Cr", "Cr", "Cr", "Cr", "Cr", "Cr", "Cr", "Cr", "Cr", "Cr", "Cr", "Cr", "Cr", "Cr", "Cr", "Cr", "Cr", "Cr", "Cr", "Cr", "Cr", "Cr", "Cr", "Cr", "Cr", "Cr", "Cr", "Cr", "Cr", "Cr", "Cr", "Cr", "Cr", "Cr", "Cr", "Cr", "Cr", "Cr", "Cr", "Cr", "Cr", "Cr", "Cr", "Cr"], "positions_A": [[-12.942, 3.041, 19.177], [-12.661, 8.546, 21.762], [-14.407, 7.225, 22.532], [-10.747, 6.044, 18.931], [-9.067, 3.952, 19.229], [-9.077, 8.659, 21.94], [-10.845, 7.186, 22.231], [-7.64, 6.307, 18.817], [-6.013, 4.096, 19.352], [-5.587, 8.689, 22.167], [-7.347, 7.18, 22.349], [-4.558, 6.626, 19.05], [-2.355, 4.123, 17.007], [-1.24, 2.04, 17.09], [-0.024, -0.033, 17.167], [-4.69, 3.587, 17.213], [-3.468, 1.51, 17.119], [-7.075, 3.138, 17.134], [-5.835, 1.023, 17.283], [-9.464, 2.484, 17.259], [-8.235, 0.425, 17.05], [-1.766, 0.768, 15.116], [-0.589, 3.327, 15.116], [-10.009, 1.28, 15.116], [-4.121, 0.256, 15.116], [-2.944, 2.815, 15.116], [-6.476, 4.351, 15.116], [-5.299, 2.303, 15.116], [-8.831, 3.839, 15.116], [-7.654, 1.792, 15.116], [-1.178, 2.047, 13.071], [0.0, 4.607, 13.071], [-9.42, 2.559, 13.071], [-3.532, 1.536, 13.071], [-2.355, 4.095, 13.071], [-5.888, 1.024, 13.071], [-4.71, 3.583, 13.071], [-8.242, 0.512, 13.071], [-7.065, 3.071, 13.071], [-0.589, 3.327, 11.025], [-10.009, 1.28, 11.025], [-8.831, 3.839, 11.025], [-2.944, 2.815, 11.025], [-1.766, 0.768, 11.025], [-5.299, 2.303, 11.025], [-4.121, 0.256, 11.025], [-7.654, 1.792, 11.025], [-6.476, 4.351, 11.025], [0.0, 4.607, 8.979], [-9.42, 2.559, 8.979], [-8.242, 0.512, 8.979], [-2.355, 4.095, 8.979], [-1.178, 2.047, 8.979], [-4.71, 3.583, 8.979], [-3.532, 1.536, 8.979], [-7.065, 3.071, 8.979], [-5.888, 1.024, 8.979], [-10.009, 1.28, 7.0], [-8.831, 3.839, 7.0], [-7.654, 1.792, 7.0], [-1.766, 0.768, 7.0], [-0.589, 3.327, 7.0], [-4.121, 0.256, 7.0], [-2.944, 2.815, 7.0], [-6.476, 4.351, 7.0], [-5.299, 2.303, 7.0]]}, "structure_after_dft": {"cell_A": [[0.0, 4.607, 0.0], [-10.597, 0.0, 0.0], [0.0, 0.0, 29.532]], "symbols": ["Ge", "Ge", "S", "S", "Ge", "Ge", "S", "S", "Ge", "Ge", "S", "S", "Cr", "Cr", "Cr", "Cr", "Cr", "Cr", "Cr", "Cr", "Cr", "Cr", "Cr", "Cr", "Cr", "Cr", "Cr", "Cr", "Cr", "Cr", "Cr", "Cr", "Cr", "Cr", "Cr", "Cr", "Cr", "Cr", "Cr", "Cr", "Cr", "Cr", "Cr", "Cr", "Cr", "Cr", "Cr", "Cr", "Cr", "Cr", "Cr", "Cr", "Cr", "Cr", "Cr", "Cr", "Cr", "Cr", "Cr", "Cr", "Cr", "Cr", "Cr", "Cr", "Cr", "Cr"], "positions_A": [[-13.123, 3.285, 19.136], [-13.028, 8.791, 21.601], [-14.783, 7.508, 22.384], [-10.779, 6.06, 18.956], [-9.179, 4.034, 19.242], [-9.424, 8.93, 21.903], [-11.213, 7.479, 22.187], [-7.631, 6.347, 18.855], [-6.17, 4.097, 19.257], [-5.948, 8.914, 21.941], [-7.686, 7.495, 22.438], [-4.545, 6.6, 19.039], [-2.351, 4.142, 16.987], [-1.265, 2.064, 17.126], [-0.017, 0.004, 17.153], [-4.712, 3.568, 17.188], [-3.481, 1.512, 17.114], [-7.108, 3.09, 17.104], [-5.852, 1.017, 17.253], [-9.489, 2.54, 17.276], [-8.214, 0.458, 17.088], [-1.766, 0.768, 15.109], [-0.589, 3.327, 15.109], [-10.009, 1.28, 15.109], [-4.121, 0.256, 15.109], [-2.944, 2.815, 15.109], [-6.476, 4.351, 15.109], [-5.299, 2.303, 15.109], [-8.831, 3.839, 15.109], [-7.654, 1.792, 15.109], [-1.178, 2.047, 13.083], [0.0, 4.607, 13.083], [-9.42, 2.559, 13.083], [-3.532, 1.536, 13.083], [-2.355, 4.095, 13.083], [-5.888, 1.024, 13.083], [-4.71, 3.583, 13.083], [-8.242, 0.512, 13.083], [-7.065, 3.071, 13.083], [-0.589, 3.327, 11.045], [-10.009, 1.28, 11.045], [-8.831, 3.839, 11.045], [-2.944, 2.815, 11.045], [-1.766, 0.768, 11.045], [-5.299, 2.303, 11.045], [-4.121, 0.256, 11.045], [-7.654, 1.792, 11.045], [-6.476, 4.351, 11.045], [0.0, 4.607, 9.002], [-9.42, 2.559, 9.002], [-8.242, 0.512, 9.002], [-2.355, 4.095, 9.002], [-1.178, 2.047, 9.002], [-4.71, 3.583, 9.002], [-3.532, 1.536, 9.002], [-7.065, 3.071, 9.002], [-5.888, 1.024, 9.002], [-10.009, 1.28, 7.022], [-8.831, 3.839, 7.022], [-7.654, 1.792, 7.022], [-1.766, 0.768, 7.022], [-0.589, 3.327, 7.022], [-4.121, 0.256, 7.022], [-2.944, 2.815, 7.022], [-6.476, 4.351, 7.022], [-5.299, 2.303, 7.022]]}}], "notes_on_the_results": {"notes": ["a bond in the sheet has changed by over 10%, so the barriers only say where the free sheet's edges would lie"]}, "run_times": ["starting structure from the learned potential PET-MAD, 2 runs (57 to 66 atoms): 57 to 93 s each on 16 vCPUs (AMD EPYC, Intel Xeon).", "r²SCAN+rVV10 relaxation in our DFT code, 2 runs (57 to 66 atoms): 533 to 752 s each on 16 vCPUs (AMD EPYC).", "r²SCAN+rVV10 single point in our DFT code, 2 runs (57 to 66 atoms): 205 to 281 s each on 16 vCPUs (AMD EPYC, Intel Xeon).", "r²SCAN+rVV10 single points on the whole and its two parts in our DFT code, 2 runs (57 to 66 atoms): 213 to 385 s each on 16 vCPUs (AMD EPYC, Intel Xeon)."]}